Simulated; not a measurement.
{"formula": "MgNbTeO6", "space_group": "P-31c", "property": "magnetic ordering temperature, exchange couplings and magnons", "method": {"name": "r²SCAN linear response, with a classical Monte Carlo", "program": "The DFT code and UppASD 6.0.2"}, "notes": ["These values belong to the calculated collinear order, which may well not be the real one, and another order would have others.", "The spins are turned slightly, with all the electrons free to relax, and the energy is mapped on E = −Σ J e·e over pairs of unit vectors, so a positive J favours parallel spins.", "The model leaves out anisotropy, which can hold a collinear order against a small gain.", "The Curie–Weiss temperature is much rougher than an ordering temperature, and can have the wrong sign where couplings compete.", "A coupling's neighbours are the number of such pairs that an atom of its first site has, on average.", "The values leave out spin–orbit coupling.", "The remaining notes are on the crystal's structure and ground state.", "Without a U, r²SCAN can turn an insulating oxide or halide with moments into a metal.", "r²SCAN can give a metal moments that are too large, or that the real one lacks, and can choose the wrong order."], "caution": "Some of these results are doubtful; see the notes after them.", "structure": {"cell": {"a": 5.266, "c": 8.958}, "sites": [["Mg", "2b", 0, 0, 0], ["Nb", "2c", "1/3", "2/3", 0.25], ["Te", "2d", "2/3", "1/3", 0.25], ["O", "12i", 0.002, 0.3494, 0.1324]], "relaxed_in": "r²SCAN", "starting_structure": "a calculated one from the Alexandria database"}, "values": {"curie_temperature_K": null, "mean_field_temperature_K": 240, "curie_weiss_temperature_K": 143, "model_keeps_the_order": false, "magnon_bandwidth_meV": null, "mean_spins_with_what_they_induce_μB": {"Nb": 0.35, "Te": 0.61}, "chief_couplings": [{"pair": "Nb–Te", "distance_Å": 3.04, "neighbours": 3, "J_meV": 24.5}, {"pair": "Nb–Te", "distance_Å": 6.08, "neighbours": 3, "J_meV": -1.0}, {"pair": "Nb–Te", "distance_Å": 6.91, "neighbours": 12, "J_meV": 0.01}, {"pair": "Nb–Te", "distance_Å": 8.04, "neighbours": 6, "J_meV": -0.6}, {"pair": "Nb–Nb", "distance_Å": 5.27, "neighbours": 6, "J_meV": 2.8}, {"pair": "Te–Te", "distance_Å": 5.27, "neighbours": 6, "J_meV": -4.6}]}, "ground_state": {"method": "r²SCAN", "program": "dft", "energy_above_hull_meV_per_atom": 213, "magnetic_order": "ferromagnetic", "kind_of_order_is_decided_in_this_method": false}, "notes_on_the_results": {"notes": ["No d or f shell in it has a moment of over 0.25 μB, so the model takes the atoms with the largest moments for its spins. Such moments needn't act as rigid spins, so its temperatures may be far off.", "An oxide or a halide without a gap is often a false metal, whose couplings can be far from the real crystal's.", "In this calculation it is a metal.", "All of one atom's couplings add up to: Nb +81.4, Te +34.8 meV. The model fades them out between 12 and 24 Å, and each sum is of the faded ones, though the chief couplings are given whole.", "Cooled in UppASD, the model ends in a spiral or canted state, 0.21 meV per spin below this order. That gain is 0.7% of the cooled state's energy. In that state the Nb–Te pairs at 3.04 Å that are parallel in this order have a mean cosine of +0.93, and the Te–Te pairs at 5.27 Å that are parallel in this order have a mean cosine of +0.80.", "In a classical Monte Carlo (UppASD) the cooled state orders at 10 K, against 240 K in mean field. Since that state isn't the collinear order that was calculated, only the mean-field figure, which is nearly the same for both, is given as a value. In one direction its order has next to no stiffness, since its layers or chains are hardly coupled or since couplings cancel, and a lone layer or chain of such spins never quite orders. So the Monte Carlo's figure is only an estimate: the temperature at which the order spreads across the finite sample that was simulated, or across one of its layers. Whether and where the real crystal orders would depend on its anisotropy and on quantum fluctuations, which are left out.", "The response is on a k-mesh of 600 points, with a smearing of 0.1 eV.", "A metal's distant couplings converge slowly. In our test on 142 metals of up to 16 atoms, by the force theorem, a k-mesh 1.5 times as fine, with the couplings faded out by 36 Å, changed the mean-field temperature by a median 1%. It changed those stiffnesses and magnon speeds that we would give as values by a median 3%, and one in ten by over 14%, and it reversed the order's stability against small turns in 9 of the metals.", "The remaining notes are on the crystal's structure and ground state.", "The magnetic order is undecided, since the lowest states are too close to rank with confidence.", "The Nb ions lie on a symmetry axis and, by a rough count from the net moment, may have their d level partly filled, and no run started from a Jahn–Teller distortion that alternates from ion to ion. So r²SCAN could have missed a gap that needs such a distortion, or an order of the orbitals or charges.", "By the formula's charges, its Te has a partly filled s shell, so in the real crystal those ions may split into two valences, and have no moments. In our tests the lowest forms of BaBiO₃, SrBiO₃ and BiO₂ had two Bi sites and no moments."]}, "run_times": {"this_property": ["r²SCAN single point (18 atoms, 75 k-points, spin-polarised, light settings): 8 s on 4 vCPUs (AMD EPYC).", "r²SCAN single point with exchange couplings (18 atoms, 600 k-points, spin-polarised): 4.3 min on 16 vCPUs (Intel Xeon).", "UppASD, classical Heisenberg Monte Carlo temperature scan with the model's ground state (4 spins and 2,138 couplings per cell, supercells of some thousands of spins): 28 min on 2 vCPUs (Intel Xeon).", "UppASD, classical Heisenberg Monte Carlo temperature scan with the model's ground state, repeated with runs 16 times as long (4 spins and 2,138 couplings per cell, supercells of some thousands of spins): 54 min on 16 vCPUs (Intel Xeon).", "Together these used 17 vCPU-hours."]}}